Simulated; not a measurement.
{"formula": "Cs2NaAmF6", "space_group": "Fm-3m", "property": "magnetic ground state among collinear orders", "method": {"name": "r²SCAN", "program": "dft", "known_error": "On compounds of Ce, Yb and the actinides in our tests, it told rightly whether a magnet has a net moment or is an antiferromagnet in 29 of 41, and gave moments to 30 of 43 that have no magnetic order."}, "notes": ["The moments are spins alone, and a site's is that within a sphere whose radius is about 0.4 of its atom's shortest bond.", "The values with spin–orbit coupling rest on a further run, with no atom moved and the spins started along c. All the others leave it out.", "Nearly all the compounds of Am from which the hull is built are copies of like elements' compounds, so a missing competing phase is likelier than usual.", "A partly filled 5f shell has several states in r²SCAN, and a calculation can end in one that is up to 0.1 eV per atom above the lowest, with another gap and another ranking of the magnetic orders. In our tests against measurement, r²SCAN bound trivalent americium too weakly, by about 0.8 eV for each Am atom, and tetravalent by 0.4. So it can make americium divalent where it really isn't.", "The moments on americium are the spins alone, without the orbital moment. In trivalent americium, the usual kind, the orbital moment cancels the spin, so americium may really have no moment.", "r²SCAN puts the filled 5f levels of americium too high and the empty ones too low, so the real gap may be much wider than r²SCAN's, as it was by 1.5 to 2 eV in our tests of three dioxides.", "With spin–orbit coupling a gap in r²SCAN is usually too narrow, so it needn't be nearer the real one than the gap without."], "caution": "Some of these results are doubtful; see the notes after them.", "structure": {"cell": {"a": 9.174}, "sites": [["Cs", "8c", 0.25, 0.25, 0.25], ["Na", "4a", 0, 0, 0], ["Am", "4b", 0.5, 0.5, 0.5], ["F", "24e", 0.2519, 0, 0]], "relaxed_in": "r²SCAN", "starting_structure": "a guess, made by putting other elements into another crystal's structure, with its cell estimated from like compounds, by learned potentials and a fit to DFT's volumes"}, "values": {"magnetic_order": "ferromagnetic", "kind_of_order_is_decided_in_this_method": false, "net_moment_μB_per_formula_unit": 6.0, "magnetisation_T": 0.36, "site_moments_μB": {"Am": 5.37}, "with_spin_orbit": {"sizes_of_spin_moments_μB": {"Am": 5.19}, "net_spin_moment_μB_per_formula_unit": 5.83}, "without_it_on_the_same_k_points": {"sizes_of_spin_moments_μB": {"Am": 5.37}, "net_spin_moment_μB_per_formula_unit": 6.0}, "list_of_orders_from_another_structure_or_filling": [{"order": "parallel spins", "energy_meV_per_magnetic_atom": 0}, {"order": "spins opposed in 2/3 of the Am–Am pairs at 6.45 Å", "energy_meV_per_magnetic_atom": 0.0}, {"order": "spins opposed in 1/3 of the Am–Am pairs at 6.45 Å", "energy_meV_per_magnetic_atom": 0.1}, {"order": "spins opposed in all of the Am–Am pairs at 6.45 Å", "energy_meV_per_magnetic_atom": 0.1}]}, "ground_state": {"method": "r²SCAN", "program": "dft", "energy_above_hull_meV_per_atom": 13}, "notes_on_the_results": {"notes": ["By their coarse meshes of k-points, the list's energies can be several meV off.", "The runs in the list of orders had another structure, spin state or filling of the orbitals than the ground state, so their energies don't measure the coupling of its spins.", "The lowest orders that were compared lie within 1 meV per magnetic atom of each other, so in this method the crystal would order only below about 10 K, if at all, unless other pairs of spins couple more strongly.", "The magnetic order is undecided, since the lowest states are too close to rank with confidence. One of them has opposed spins and no net moment, and the values are for another.", "This is the lowest state found from 11 collinear starts. The list's distances and energies, per Am, are from rougher runs with fewer k-points, on one structure close to the final one. With the two compared states relaxed and with the full k-points, the best other state lies 0.1 meV per Am higher.", "Parallel spins gain 330 meV per Am on leaving the crystal's symmetry, under which the electrons share a degenerate level's orbitals equally. That comes from filling some of those orbitals rather than others, together with the distortion, and mostly from the filling if the atoms hardly move.", "Spin–orbit coupling, which the search of orders leaves out, splits an f shell's levels by itself, so the real crystal may gain nothing by distorting.", "A distortion to a lower symmetry strains the crystal by up to 1.1% and shifts atoms by up to 0.04 Å, which is averaged out in the structure that is given."]}}